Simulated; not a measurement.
{"formula": "Ti2NbC", "space_group": "C2/m", "property": "relaxed structure and formation energy", "method": {"name": "r²SCAN", "program": "dft", "known_error": "On alloys and other crystals with few anions or none in our tests, it missed measured formation enthalpies by 0.05 eV per atom and volumes by 1.5% on average. Its competing phases and elements may have used any of our builds. Put on one zero, their energies agreed within 0.13 meV per atom in nine of ten, but about one magnetic run in fifty ended in another state."}, "notes": ["A learned potential took the relaxation's first steps, and DFT finished it. No distortion of lower symmetry was looked for, except any that an order of spins or orbitals brings, so the crystal may be unstable against one.", "The hull is built from a list of measured and predicted phases of these elements, in the same method. Most of those were relaxed by a learned potential and then loosely by DFT, which in a few left the potential's cell as it was.", "In our tests the cohesive energies of 22 transition metals missed by 0.4 eV per atom on average, and a compound carries its elements' errors in proportion.", "The states at the Fermi level are averaged over about 0.1 eV.", "The formation energy is relative to ω-Ti (lower in r²SCAN than its usual form), bcc Nb and graphite.", "Our list of phases has no other structure of this formula, so none was compared."], "values": {"formation_energy_eV_per_atom": -0.485, "energy_above_hull_meV_per_atom": 80, "cohesive_energy_eV_per_atom": 6.34, "band_gap_eV": 0.0, "states_at_fermi_level_per_eV_per_atom": 0.82, "unenhanced_sommerfeld_coefficient_mJ_per_K2_per_mol_of_atoms": 1.94, "density_g_per_cm3": 5.83, "volume_Å3_per_atom": 14.29, "magnetic_order": "none", "dimensions_of_bonding": 3, "is_polar": false, "nearest_neighbours_Å": {"Ti–C": 2.08, "Ti–Nb": 2.89}, "neighbours": {"Ti": "3 C (1 at 2.08 and 2 at 2.12 Å), 4 Nb (2 at 2.89, 1 at 3.51 and 1 at 3.59 Å) and 9 Ti at 2.93 to 3.06 Å", "Nb": "8 Ti (4 at 2.89, 2 at 3.51 and 2 at 3.59 Å) and 6 Nb (4 at 2.99 and 2 at 3.06 Å)", "C": "6 Ti (2 at 2.08 and 4 at 2.12 Å) [CTi₆ octahedron]"}, "lowest_mixture_of_other_formulas": [{"formula": "Ti3C2", "space_group": "Fddd", "share_of_atoms": 0.625, "formation_energy_eV_per_atom": -0.903, "structure_is_from": "Alexandria"}, {"formula": "Nb", "share_of_atoms": 0.25}, {"formula": "Ti", "share_of_atoms": 0.125}], "energy_above_that_mixture_meV_per_atom": 80}, "structure": {"cell": {"a": 5.129, "b": 3.058, "c": 7.514, "beta": 104.07}, "sites": [["Ti", "4i", 0.3917, 0, 0.663], ["Nb", "2a", 0, 0, 0], ["C", "2c", 0, 0, 0.5]], "relaxed_in": "r²SCAN", "before_relaxation": {"source": "a calculated one from the Alexandria database", "space_group": "C2/m", "cell": {"a": 5.151, "b": 3.063, "c": 7.518, "beta": 103.78}, "sites": [["Ti", "4i", 0.3907, 0, 0.6633], ["Nb", "2a", 0, 0, 0], ["C", "2c", 0, 0, 0.5]]}}, "notes_on_the_results": {"notes": ["Through its 3 C, Ti shares edges with 3 Ti, and corners with 9 Ti (Ti–C–Ti 91 to 180°). That count leaves out Nb.", "No lower state came from starting with parallel or opposed spins."]}, "run_times": {"relaxation_and_ground_state": ["The learned potential PET-MAD, first guess at the structure, which DFT may not use (4 atoms): 10 s on 4 vCPUs (AMD EPYC).", "r²SCAN single point, 15 runs: from 4 s (4 atoms, 576 k-points, light settings) to 69 s (8 atoms, 288 k-points, spin-polarised, light settings) on 4 vCPUs, summing to 5.0 min.", "r²SCAN single point (8 atoms, 288 k-points, spin-polarised, light settings): 7 s on 16 vCPUs (Intel Xeon).", "r²SCAN relaxation (4 atoms, 648 k-points, 6 steps): 25 s on 4 vCPUs (Intel Xeon Platinum 8488C).", "r²SCAN relaxation (4 atoms, 3,872 k-points, 6 steps): 5 s on one H100 GPU.", "r²SCAN single point with band energies (4 atoms, 768 k-points, bands at 1,025 k-points): 25 s on 4 vCPUs (Intel Xeon Platinum 8259CL).", "Together these used 26 vCPU-minutes and 5 s of an H100."]}}